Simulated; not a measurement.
{"formula": "VCuSn4", "space_group": "P4/mcc", "property": "altermagnetism and spin splitting", "method": {"name": "r²SCAN", "program": "dft", "known_error": "Its classing of a given order agreed with a second analysis for all 137 antiferromagnets in our tests, so it is as sure as the calculated order and structure."}, "notes": ["The values leave out spin–orbit coupling.", "The remaining notes are on the crystal's structure and ground state.", "r²SCAN puts grey tin, the reference for Sn, about 0.1 eV per atom too far below white tin, the metal (against the real difference in Mehl et al., arXiv:2010.07168). So a metal's formation energy can be about 0.1 eV too high for each Sn atom, as our fit to measured intermetallics also finds, with a wide scatter. That changes its energy above the hull only where elemental Sn is a competing phase."], "caution": "The crystal's structure or ground state is in some doubt; see the notes after the results.", "structure": {"cell": {"a": 6.735, "c": 5.432}, "sites": [["V", "2a", 0, 0, 0.25], ["Cu", "2c", 0.5, 0.5, 0.25], ["Sn", "8m", 0.1568, 0.337, 0]], "relaxed_in": "r²SCAN", "starting_structure": "a calculated one from the Alexandria database"}, "values": {"is_altermagnet": false, "largest_spin_moment_within_a_sphere_μB": 1.72}, "ground_state": {"method": "r²SCAN", "program": "dft", "energy_above_hull_meV_per_atom": 115, "magnetic_order": "antiferromagnetic"}, "notes_on_the_results": {"notes": ["In the calculated order, spins are opposed in all of the V–V pairs at 2.72 Å. The real crystal's pattern can be another.", "It isn't an altermagnet, since an inversion takes one spin's atoms to the other's, which makes the two spins' bands the same at every k-point. None of the orders that were searched is one.", "The remaining notes are on the crystal's structure and ground state.", "Only some starts reach its moments, and DFT often gives such a metal moments that the real one lacks, so this one's may not be real."]}}